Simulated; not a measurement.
{"fragment": "CO2", "formula": "CO2", "face": "hexagonal MoSi₂(10-11)", "about": "Part of a network of reactions for the thermal atomic layer deposition of MoSi2 on itself. The slab was cut from the crystal at rev-vdW-DF2's lattice (a = 4.612, c = 6.600 Å), and is 6.8 Å thick, with its lowest 45% of atoms held and Si outermost. In rev-vdW-DF2 it had the lowest surface energy, by only 0.7%, of 24 endings of 6 low-index faces that aren't polar, each in its smallest cell, at chemical potentials midway between those of the film's equilibria with its two neighbouring solids. In rev-vdW-DF2's tests of this slab with Cl, CO and an adatom, a finer k-mesh than the energies' moved an energy of adsorption by up to 0.02 eV (1.5%), a wider cell (where the site was the same) by 0.02 eV (1.3%), and more held layers by 0.03 eV (2.0%), where the percentages are of those energies' mean size. The solid MoSi2 of a cycle's reactions is the usual form, against which this one's static energy is +0.028 eV an atom in rev-vdW-DF2. The film is taken to be this form of the crystal, though it may grow in another, or be amorphous.", "method": "Plane-wave PAW DFT. rev-vdW-DF2 made the structures and vibrations, from starts that learned potentials proposed, and r²SCAN+rVV10, optB88-vdW and RPBE are single points on those structures. optB88-vdW is close kin to rev-vdW-DF2, so their agreement shows little, and RPBE has no dispersion, so it binds large fragments too weakly. A star marks what is adsorbed. Each fragment is alone in its cell on a clean face, where a film that grows is crowded and rough. Energies are electronic, with no zero-point energy unless they say so. The slab is Mo18Si42, with its lowest 27 atoms held, in a cell of 1.07 nm² by 22.5 Å, with a dipole correction. Its k-mesh is 2×2 shifted for structures and 3×3 for energies, which are extrapolated from a Gaussian smearing of 0.2 eV. Each energy had a search for lower electronic states. rev-vdW-DF2's also tested for a magnet, and the other methods have spin only where it found one. Free molecules and solids were relaxed in rev-vdW-DF2 too, in cells and meshes of their own, and each method has one cutoff for them and the slab. Atoms count as bonded within 1.22 times the sum of their covalent radii plus 0.1 Å, and hollows of different stacking aren't told apart. Wavenumbers are with the slab held still, so by the reduced mass the stretch of a bond to one of its atoms is too low, by up to about half where that atom is much the lighter.", "search": "The learned potential PET-MAD relaxed 112 starts, which were made by docking it at random sites. It then tried 64 changes to the lowest. Another learned potential relaxed 144 more starts. DFT relaxed 5 of the proposed structures.", "known_errors": ["Against 9 binding energies of H, O and small molecules on Ru, Rh and Ir, derived from measurements, the mean absolute error was 0.33 eV (29% of the mean size) in rev-vdW-DF2, 0.49 (43%) in r²SCAN+rVV10, 0.33 (29%) in optB88-vdW and 0.29 (25%) in RPBE. In rev-vdW-DF2, all of them were too strong. RPBE's error is mostly that of NH₃ and two alkanes, which it binds too weakly or not at all. In rev-vdW-DF2, 7 differences between them of over 0.2 eV (0.61 on average) were 25% off, and 100% had the right sign. So rev-vdW-DF2 missed our pass mark (0.2 eV and 25%, with differences under 50% off and 85% right in sign). Trends between faces are barely tested. No measured case had a halogen, a precursor or a large ligand, or was on Mo or a compound.", "A random 75 early fragments were searched again, about three times as hard and from another seed. In rev-vdW-DF2 that found a state over 0.1 eV lower (3% of a mean formation energy) in 6 of them, by at most 0.8 eV. The larger ones among them had had about 50 to 65 starts on PET-MAD, where later ones have 112."], "first_starts_that_became_something_else_on_PET-MAD": {"CO* + O*": 18}, "adsorption_energy_eV": {"reaction": "CO2(g) → CO2*", "rev-vdW-DF2": -0.63, "r²SCAN+rVV10": -0.72, "optB88-vdW": -0.61, "RPBE": 0.27, "range": "0.99 eV, 178% of their mean size (0.11 eV without RPBE)", "signs": "differ, but only by RPBE's"}, "formation_energy_eV": {"reaction": "2 H2O(g) + CH4(g) → CO2* + 4 H2(g)", "rev-vdW-DF2": 1.35, "r²SCAN+rVV10": 1.6, "optB88-vdW": 1.26, "RPBE": 2.29, "range": "1.03 eV, 63% of their mean size (0.34 eV without RPBE)", "signs": "agree"}, "desorption": {"about": "Whole, by detailed balance with an ideal gas, assuming that every collision sticks with no barrier, on 15 sites a nm². It may react sooner. The adsorbate's atoms vibrate harmonically on a rigid slab, with imaginary modes and those under 50 cm⁻¹ raised to that, which understates the entropy of what is loosely bound.", "°C": [200, 300, 400], "rev-vdW-DF2_zero_point_change_on_adsorbing_eV": 0.02, "free_energy_of_adsorption_at_10_Pa_eV": {"rev-vdW-DF2": [0.6, 0.86, 1.11], "r²SCAN+rVV10": [0.51, 0.77, 1.02], "optB88-vdW": [0.62, 0.88, 1.13]}, "log10_rate_constant_per_s": {"rev-vdW-DF2": [10.5, 11.6, 12.3], "r²SCAN+rVV10": [9.5, 10.8, 11.6], "optB88-vdW": [10.7, 11.8, 12.5], "range": [1.2, 1.0, 0.9]}, "unbound_at_this_structure_or_too_weakly_bound_for_a_rate_in": ["RPBE"]}, "in_rev-vdW-DF2": {"bonded": "O to 1 Si (×2); C to 1 Mo and 2 Si", "bonds_to_the_slab_Å": {"O1–Si(s)": [1.83], "C2–Mo(s)": [2.16], "C2–Si(s)": [2.39, 2.4], "O3–Si(s)": [1.77]}, "own_bonds_Å": {"O1–C2": 1.31, "C2–O3": 1.32}, "bader_charge_e": -1.57, "bader_charges_e": {"O1": -1.28, "C2": 1.03, "O3": -1.32}, "work_function_eV": {"clean": 5.07, "with_it": 5.29}, "d_band_centre_of_the_bonded_atoms_when_clean_eV": -0.28, "largest_move_of_a_slab_atom_Å": 0.21, "wavenumbers_cm-1": "157 222 298 365 448 521 774 1151 1275", "poses_and_their_eV_above_it_on_the_structures_mesh": [["O to 1 Si (×2); C to 1 Mo and 2 Si", 0.0], ["C to 1 Si; O to 1 Si", 0.05], ["O to 1 Si; C to 1 Si", 0.08], ["C to 1 Si; O to 1 Mo and 1 Si", 0.21], ["O to 1 Si (×2); C to 1 Mo and 1 Si", 0.26]], "structure_Å": "O1 0.00 0.00 1.34; C2 -0.98 -0.04 0.48; O3 -2.14 -0.45 0.96; Si(s) 1.36 0.32 0.14; Mo(s) -0.69 0.31 -1.63; Si(s) -2.99 -0.91 -0.53"}, "run_times": ["a search for a fragment's poses with the learned potential PET-MAD (63 atoms): 414 s on 16 vCPUs (Intel Xeon).", "relaxations with a learned potential, and not DFT (63 atoms): 23 s on one shared H100.", "rev-vdW-DF2 relaxation of a slab, 6 runs (60 to 63 atoms): 35 to 107 s each on 16 vCPUs (AMD EPYC, Intel Xeon).", "rev-vdW-DF2 single point on a slab, with a search for lower electronic states, 4 runs (60 to 63 atoms): 17 to 389 s each on 16 vCPUs (AMD EPYC, Intel Xeon).", "r²SCAN+rVV10 single point on a slab, with a search for lower electronic states, 2 runs (60 to 63 atoms): 61 to 105 s each on 16 vCPUs (AMD EPYC, Intel Xeon).", "optB88-vdW single point on a slab, with a search for lower electronic states, 2 runs (60 to 63 atoms): 71 to 101 s each on 16 vCPUs (Intel Xeon).", "RPBE single point on a slab, with a search for lower electronic states, 2 runs (60 to 63 atoms): 18 to 34 s each on 16 vCPUs (AMD EPYC, Intel Xeon).", "rev-vdW-DF2 force constants of an adsorbate by finite differences in the DFT code (63 atoms): 399 s on 16 vCPUs (Intel Xeon)."]}